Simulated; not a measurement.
{"formula": "TiSnSb", "space_group": "Fddd", "property": "barrier to an atom's migration", "of": {"atom": "Sn", "mechanism": "vacancy", "path": "the easiest"}, "method": {"name": "r²SCAN in a supercell, on paths from nudged elastic bands in the learned potential PET-MAD", "program": "The DFT code, with UPET 0.3.1 and ASE 3.30 for the paths", "known_error": "For vacancies in eight pure metals in our tests, plain r²SCAN missed measured barriers by 0.12 eV on average."}, "notes": ["The barrier is the least energy, above the lowest form of one isolated vacancy, at which the hops that were found join into an endless path. The energy to make the vacancy, its binding to other defects, and zero-point motion are left out.", "The supercell has 96 atoms and repeats every 10.9 Å, with the crystal's lattice held. The vacancy is neutral, since the crystal is a metal.", "The potential's own figures and the size corrections come from structures that the learned potential PET-MAD relaxed and DFT didn't. The potential was trained on r²SCAN.", "Only hops between Sn's own sites were tried, though in an alloy a path through another element's may be lower.", "Each energy has its own size correction, for the strain between the defect and its periodic copies, which the potential finds in a cell of 288 atoms.", "The search follows a limited number of forms and hops, and can miss a lower path.", "Fixed settings of the search for hops, unless a run says otherwise: BFGS relaxes the defect's forms to 0.015 eV/Å or for 150 steps, whichever comes first. Each hop is first relaxed halfway along, in up to 5 of the roomiest ways past the atoms in between. Only hops that may bear on a barrier, and a few more, get a band, by one of those ways. Another way gets one only if its middle lies below that band's top, so a lower way can be missed. A band starts with 5 to 9 images between its ends, and has springs of 1 eV/Å² and the improved tangent. FIRE moves it to 0.3 eV/Å or for 25 steps, and then, with its top image climbing and looser limits for the others, to 0.04 eV/Å or for 80 steps. A band that passes a resting place is split there. A top image that hasn't settled is then moved on its own, by BFGS. A hop is given up if its ends relax to other places, if over 0.12 eV/Å is left on its top image, or if an atom jumps over 2.2 Å between images. In a larger cell BFGS relaxes each form and saddle to 0.01 eV/Å or for 110 steps, with a saddle kept from moving along its unstable mode, or along its band if none is found. It counts as lost there if its fastest atom's distance to one of its 4 nearest neighbours changes by over 0.3 Å. Any band still running 120 minutes into the search is stopped, and so is any relaxation at 180 minutes.", "Fixed settings of the denser bands in PET-MAD: up to 12 hops that still have no saddle, and may decide the easiest path or the barrier that was asked for, get such bands from two starts, and keep the lower. Those have 7 to 35 images between their ends, whatever number the run has set, and springs of 5 eV/Å². FIRE moves them whole for up to 250 steps, and only then do their top images climb, by BFGS. They are given up 220 minutes into the search, and in this potential the search's other two limits on time are 180 minutes longer than usual.", "Fixed settings of DFT's correction of a hop: it takes up to 10 quasi-Newton steps, which start from the potential's force constants and move no atom over 0.2 Å. They end once the next is predicted to change the energy by under 0.02 eV, or 0.06 after the last that is allowed, and that change is added. A saddle whose first forces reach 0.15 eV/Å (rms) is also tested by a step off it, if any step is left.", "The values leave out spin–orbit coupling.", "The remaining notes are on the crystal's structure and ground state.", "r²SCAN puts grey tin, the reference for Sn, about 0.1 eV per atom too far below white tin, the metal (against the real difference in Mehl et al., arXiv:2010.07168). So a metal's formation energy can be about 0.1 eV too high for each Sn atom, as our fit to measured intermetallics also finds, with a wide scatter. That changes its energy above the hull only where elemental Sn is a competing phase."], "structure": {"origin_choice": 2, "cell": {"a": 5.473, "b": 9.809, "c": 19.508}, "sites": [["Ti", "16g", 0.125, 0.125, 0.2514], ["Sn", "16f", 0.125, 0.2917, 0.125], ["Sb", "16g", 0.125, 0.125, 0.548]], "relaxed_in": "r²SCAN", "starting_structure": "a measured one from the Crystallography Open Database"}, "values": {"barrier_eV": 0.61, "path_crosses_the_crystal": "along a", "hops_calculated_in_DFT": [{"between": "two Sn sites", "length_Å": 3.19, "direction": "in the ab plane", "saddle_above_the_lowest_form_eV": 0.61}], "neighbours_of_the_moving_atom": {"at_the_limiting_saddle": "3 Ti at 2.89 to 3.34 Å and 5 Sb at 3.09 to 3.40 Å", "nearest_other_atom_there": "Ti at 3.40 Å", "nearest_Ti_there_had_they_not_moved": "2.84 to 3.38 Å", "nearest_Ti_when_it_is_on_its_lattice_site": "4 at 2.89 to 2.96 Å"}, "size_correction_in_the_barrier_eV": -0.01, "by_the_learned_potential_alone": {"barrier_eV": 0.57, "energies_along_the_limiting_hop_without_size_correction_eV": [0.0, 0.13, 0.36, 0.53, 0.58, 0.54, 0.37, 0.14, 0.01], "limiting_hop_bows_by_Å": 0.4}}, "ground_state": {"method": "r²SCAN", "program": "dft", "energy_above_hull_meV_per_atom": 49, "magnetic_order": "none"}, "notes_on_the_results": {"notes": ["On the potential's vacancy and saddle, r²SCAN found forces of 0.06 eV/Å (rms). Relaxing them in r²SCAN moved atoms by up to 0.05 Å. That took 1 step for the vacancy and 1 step for the saddle.", "Of 4 candidate hops, the potential has a finished band for each. With no correction for the cell's size, it has the limiting hop's top at 0.58 eV. The lowest hops that this calculation left to the potential are one of 3.27 Å along b, with its top at 0.93 eV; one of 5.63 Å along ⟨111⟩, at 3.51 eV; one of 5.13 Å, at 4.10 eV by a path that bows 2.2 Å.", "No barrier is given for all three directions, since the lowest path that was found between Sn's own sites needs a hop of 5.63 Å, while Ti's lie 2.89 Å from them, so that a cycle of jumps through those, which isn't tried, may be lower.", "In the supercell the potential has 0.58 eV for the saddle that limits its own easiest path, and on the same structures, with no atom moved, a second potential, PET-OMat, has 0.58 eV."]}, "run_times": {"this_property": ["The learned potential PET-MAD, relaxations and nudged elastic bands for a vacancy's hops, then single points of the smaller cell in PET-OMat (95 atoms, at least 4 paths, minima and saddles relaxed again with 287 atoms): 17 min on 16 vCPUs (AMD EPYC).", "The learned potential PET-MAD, finite-difference Hessian to precondition DFT's steps, 2 runs (95 atoms): 1.9 min each on 4 vCPUs (AMD EPYC).", "r²SCAN single point, 4 runs (95 atoms, 32 k-points): 2.8 to 3.4 min each on 16 vCPUs (AMD EPYC), summing to 12 min.", "Together these used 8.1 vCPU-hours."]}}